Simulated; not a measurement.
{"formula": "RbNbBr3Cl3", "space_group": "R3m", "property": "relaxed structure and formation energy", "method": {"name": "r²SCAN+rVV10", "program": "dft"}, "notes": ["A learned potential took the relaxation's first steps, and DFT finished it. No distortion of lower symmetry was looked for, except any that an order of spins or orbitals brings, so the crystal may be unstable against one.", "The hull is built from a list of measured and predicted phases of these elements, in the same method. Most of those were relaxed by a learned potential and then loosely by DFT, which in a few left the potential's cell as it was.", "In our tests the cohesive energies of 22 transition metals missed by 0.4 eV per atom on average, and a compound carries its elements' errors in proportion.", "The formation energy is relative to bcc Rb, bcc Nb, solid Br₂ and Cl₂ molecules.", "Our list of phases has no other structure of this formula, so none was compared.", "The gap of a halide in r²SCAN+rVV10 is typically 25 to 35% too narrow, by our tests."], "values": {"formation_energy_eV_per_atom": -1.527, "energy_above_hull_meV_per_atom": 33, "cohesive_energy_eV_per_atom": 3.52, "band_gap_eV": 1.72, "gap_is_direct": false, "least_direct_gap_eV": 1.75, "density_g_per_cm3": 3.3, "volume_Å3_per_atom": 32.95, "magnetic_order": "none", "dimensions_of_bonding": 3, "is_polar": true, "nearest_neighbours_Å": {"Nb–Cl": 2.37, "Nb–Br": 2.52, "Rb–Cl": 3.56}, "neighbours": {"Rb": "6 Cl (3 at 3.56 and 3 at 3.58 Å) and 6 Br at 3.64 Å [RbCl₆Br₆ cuboctahedron]", "Nb": "3 Cl at 2.37 Å and 3 Br at 2.52 Å [NbCl₃Br₃ octahedron]", "Br": "1 Nb at 2.52 Å and 2 Rb at 3.64 Å", "Cl": "1 Nb at 2.37 Å and 2 Rb at 3.56 and 3.58 Å"}, "lowest_mixture_of_other_formulas": [{"formula": "RbNbBr6", "space_group": "C2/c", "share_of_atoms": 0.5, "formation_energy_eV_per_atom": -1.293, "structure_is_by_analogy": true}, {"formula": "RbNbCl6", "space_group": "C2/c", "share_of_atoms": 0.5, "formation_energy_eV_per_atom": -1.826, "structure_is_from": "the Materials Project"}], "energy_above_that_mixture_meV_per_atom": 33}, "structure": {"cell": {"a": 7.269, "c": 17.283}, "sites": [["Rb", "3a", 0, 0, 0], ["Nb", "3a", 0, 0, 0.2528], ["Br", "9b", 0.1633, 0.8367, 0.3374], ["Cl", "9b", 0.1792, 0.8208, 0.8409]], "relaxed_in": "r²SCAN+rVV10", "before_relaxation": {"source": "a calculated one, made by putting other elements into a structure from the Materials Project or the Crystallography Open Database and relaxing it with the learned potential PET-OMat", "space_group": "R3m", "cell": {"a": 7.536, "c": 18.379}, "sites": [["Rb", "3a", 0, 0, 0], ["Nb", "3a", 0, 0, 0.2515], ["Br", "9b", 0.1594, 0.8406, 0.3319], ["Cl", "9b", 0.1837, 0.8163, 0.8437]]}}, "notes_on_the_results": {"notes": ["No moments survive from a start with parallel spins.", "The band gap is indirect, from Γ to the zone-boundary point k = (0, 0.5, 1). The least direct gap lies at Γ. Here k is in the reciprocal axes of the conventional cell."], "on_the_method": {"known_error": "On compounds with a large volume per atom in our tests, it missed measured formation enthalpies by 0.06 eV per atom and volumes by 1.7% on average. Its competing phases and elements may have used any of our builds. Put on one zero, their energies agreed within 0.13 meV per atom in nine of ten, but about one magnetic run in fifty ended in another state."}}, "run_times": {"relaxation_and_ground_state": ["The learned potential PET-MAD, first guess at the structure, which DFT may not use (8 atoms): 13 s on 4 vCPUs (Intel Xeon).", "r²SCAN+rVV10 single point, 2 runs (8 atoms): 9 s (175 k-points) and 11 s (50 k-points, spin-polarised) on 4 vCPUs (AMD EPYC).", "r²SCAN+rVV10 relaxation (8 atoms, 50 k-points, 8 steps): 10 s on 4 vCPUs (AMD EPYC).", "r²SCAN+rVV10 single point with band energies, 2 runs (8 atoms, 50 k-points): 6 s (bands at 9 k-points) and 10 s (bands at 33 k-points) on 4 vCPUs (AMD EPYC).", "Together these used 3.9 vCPU-minutes."]}}